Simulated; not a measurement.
{"fragment": "AlI3", "formula": "AlI3", "covered_by": "Me-amd*, 5 in the cell, or 3.0 a nm²", "abbreviations": {"Me-amd": "N,N'-dimethylacetamidinate, C4H9N2"}, "face": "NiAl(110)", "about": "Part of a network of reactions for the thermal atomic layer deposition of NiAl on itself. The slab was cut from the crystal at rev-vdW-DF2's lattice (a = 2.881 Å), and is 6.2 Å thick, with its lowest 50% of atoms held and Al and Ni outermost. In rev-vdW-DF2 it had the lowest surface energy of 8 endings of 5 low-index faces that aren't polar, each in its smallest cell, at chemical potentials midway between those of the film's equilibria with its two neighbouring solids. In rev-vdW-DF2's tests of this slab with Cl, CO and an adatom, a finer k-mesh than the energies' moved an energy of adsorption by up to 0.02 eV (1.2%), a wider cell (where the site was the same) by 0.01 eV (1.1%), and more held layers by 0.04 eV (2.9%), where the percentages are of those energies' mean size.", "method": "Plane-wave PAW DFT in our DFT code. rev-vdW-DF2 made the structures and vibrations, from starts that learned potentials proposed, and r²SCAN+rVV10, optB88-vdW and RPBE are single points on those structures. optB88-vdW is close kin to rev-vdW-DF2, so their agreement shows little. RPBE has no dispersion, so it binds large fragments too weakly, to the slab and to each other. A star marks what is adsorbed. Energies are electronic, with no zero-point energy unless they say so. PET-MAD ran with D3 dispersion. The slab is Al56Ni56, with its lowest 56 atoms held, in a cell of 1.64 nm² by 27.5 Å, with a dipole correction. Its k-mesh is 2×2 shifted for structures and 3×3 for energies, which are extrapolated from a Gaussian smearing of 0.2 eV. Each energy had a search for lower electronic states. rev-vdW-DF2's also tested for a magnet, and the other methods have spin only where it found one. In a bond or a structure the slab's atoms are marked (s) and the layer's (l), and z is from the slab's highest atom under the layer alone. Atoms count as bonded within 1.22 times the sum of their covalent radii plus 0.1 Å, and hollows of different stacking aren't told apart. Wavenumbers are with the slab held still, so by the reduced mass the stretch of a bond to one of its atoms is too low, by up to about half where that atom is much the lighter. The layer is held still too, so the stretch of a heavy atom's bond to one of its light atoms can be several times too low. The layer's copies are spectators, and whatever the equation names is added to them. Every structure has that same count, which stay whole on the slab but are arranged anew, and its energy is taken against the layer alone, as its own search arranged it, which needn't be the lowest way. What is added can squeeze the spectators into the rest of a small cell, which can cost more than on a wide face at this coverage. Only a metal atom that is added, bare or in a complex, may bond to spectators, and not if one of its ligands is their like. Any other bond to one counts as another species, and so as another step. Whether such a layer would form, or last at a process's temperature, isn't tested here.", "the_layer_alone_in_rev-vdW-DF2": {"copies_by_their_bonds": {"N to 1 Al (×2)": 3, "N to 1 Al; N to 1 Ni": 2}}, "known_errors": ["Against 9 binding energies of H, O and small molecules on Ru, Rh and Ir, derived from measurements, the mean absolute error was 0.33 eV (29% of the mean size) in rev-vdW-DF2, 0.49 (43%) in r²SCAN+rVV10, 0.33 (29%) in optB88-vdW and 0.29 (25%) in RPBE. In rev-vdW-DF2, all of them were too strong. RPBE's error is mostly that of NH₃ and two alkanes, which it binds too weakly or not at all. In rev-vdW-DF2, 7 differences between them of over 0.2 eV (0.61 on average) were 25% off, and 100% had the right sign. So rev-vdW-DF2 missed our pass mark (0.2 eV and 25%, with differences under 50% off and 85% right in sign). Trends between faces are barely tested. No measured case had a halogen, a precursor or a large ligand, or was on Mo or a compound.", "In all 26 whole reactions that were checked against tabulated enthalpies (of metal halides, carbonyls and RuO₄), all four methods put the way from the gaseous precursor to the film too far uphill, by a mean 1.6 to 1.9 eV a molecule (47% to 57% of the mean size). Their spread doesn't show this error, and how it's shared among the steps is unknown.", "That check is of clean faces. Among spectators only two values were checked, water's binding among O on Ru and CO's barrier to burning among O on Rh (with 0.44 of a layer, against the measured 0.5), and the mean absolute error was 0.18 eV (20% of the mean size) in rev-vdW-DF2, 0.33 (37%) in r²SCAN+rVV10, 0.18 (21%) in optB88-vdW and 0.27 (30%) in RPBE. These are too few for a pass.", "A lower arrangement may exist. A fragment that is no step's reactant has seldom had such a start.", "Of 161 random states and tops on covered faces, a search twice as long from another seed found one lower by over 0.1 eV for 29 (18%), by 1.12 eV at most, and only a higher one for 25. It found one for 1 of the 2 that had none.", "In 14 random cases with no spin in the narrower cells, VASP's r²SCAN+rVV10 gave the saddles' heights over their two ends within 0.008 eV of this program's on average (1.0% of their mean size), and 0.04 eV at worst."], "search": "The learned potential PET-MAD relaxed 56 starts, and then 32 changes to the lowest. The starts brought the free molecule down onto the layer or into a hole in it, or took its poses from the clean face, so a lower form may lie behind a barrier. Some were set aside, as it broke up (7 starts). Another learned potential relaxed the lowest again. DFT relaxed 5 of the proposed structures.", "reaction": "AlI3(g) → AlI3*", "its_energy_eV": {"covered": {"rev-vdW-DF2": -0.55, "r²SCAN+rVV10": -0.6, "optB88-vdW": -0.74, "RPBE": 0.13, "range": "0.87 eV, 172% of their mean size (0.19 eV without RPBE)", "signs": "differ, but only by RPBE's"}, "clean": {"rev-vdW-DF2": -2.06, "r²SCAN+rVV10": -2.22, "optB88-vdW": -2.06, "RPBE": -0.83}}, "rise_from_the_clean_face_eV": {"rev-vdW-DF2": 1.51, "r²SCAN+rVV10": 1.62, "optB88-vdW": 1.32, "RPBE": 0.97, "range": "0.65 eV, 48% of their mean size (0.30 eV without RPBE)", "signs": "agree"}, "in_rev-vdW-DF2": {"bonded": "it lies clear of the slab", "bonded_on_the_clean_face": "Al to 2 Al and 1 Ni; I to 1 Al (×2); I to 1 Ni", "bonds_to_the_slab_Å": "none, and the nearest contact is 6.83 Å", "own_bonds_Å": {"Al1–I2": 2.52, "Al1–I3": 2.53, "Al1–I4": 2.54}, "bader_charge_e": -0.33, "bader_charges_e": {"Al1": 1.75, "I2": -0.69, "I3": -0.69, "I4": -0.7}, "work_function_eV": {"the_layer_alone": 2.57, "with_it": 3.94}, "moment_of_the_cell_μB": 0.44, "wavenumbers_cm-1": "12 14 16 21 25 26 54 55 95 142 357 365", "to_the_nearest_spectators_Å": ["Al1–H(l) 2.89", "I4–H(l) 3.18", "I3–H(l) 3.27"], "structure_Å": "Al1 0.00 0.00 6.55; I2 1.64 1.54 7.68; I3 0.40 -2.49 6.74; I4 -2.40 0.80 6.38; H(l) 2.05 0.01 4.50; H(l) -4.88 0.47 4.42; H(l) -1.64 -2.98 4.23"}, "notes": ["Some of the clean face's values are from a cell of another width.", "AlI3* is bound differently on the clean face (Al to 2 Al and 1 Ni; I to 1 Al (×2); I to 1 Ni), so the two faces' values are of unlike states."], "doubts": ["Some of these results are doubtful; see the notes after them."], "notes_on_the_results": {"doubts": ["AlI3* has a pose 0.14 eV lower in rev-vdW-DF2 that counts as broken, though its Al–I distance is only 3.56 Å, so its energy depends on where a bond is taken to end.", "In rev-vdW-DF2 1 of 5 starts of AlI3* didn't stay as they were. The lowest of those became AlI2* + I*, 0.14 eV below the given state, which may be short-lived.", "On PET-MAD 7 of 56 starts of AlI3* broke up, so it may split where it reaches the slab, as most of those starts put it in a ready hole in the layer. Its state is only the lowest that stayed whole.", "On PET-MAD 35 of 112 starts of AlI3* on the clean face broke up, so it may split as it lands. Its state is only the lowest that stayed whole."]}, "run_times": ["a search for a fragment's layers with the learned potential PET-MAD (232 atoms): 5,653 s on 16 vCPUs (AMD EPYC).", "anneals by molecular dynamics, and relaxations with a learned potential, and not DFT (187 atoms): 115 s on one shared H100.", "relaxations with a learned potential, and not DFT, 2 runs (187 to 191 atoms): 2 s each on one shared H100.", "rev-vdW-DF2 relaxation of a slab in our DFT code, 9 runs (187 to 191 atoms): 410 to 899 s each on 16 vCPUs (AMD EPYC, Intel Xeon).", "rev-vdW-DF2 single point on a slab in our DFT code, with a search for lower electronic states, 6 runs (187 to 191 atoms): 85 to 1,883 s each on 16 vCPUs (AMD EPYC, Intel Xeon).", "a search for a fragment's poses with the learned potential PET-MAD (116 atoms): 779 s on 16 vCPUs (AMD EPYC).", "a search for a fragment's poses among spectators with the learned potential PET-MAD (191 atoms): 2,832 s on 16 vCPUs (AMD EPYC).", "r²SCAN+rVV10 single point on a slab in our DFT code, with a search for lower electronic states, 2 runs (187 atoms): 417 to 802 s each on 16 vCPUs (AMD EPYC, Intel Xeon).", "optB88-vdW single point on a slab in our DFT code, with a search for lower electronic states, 2 runs (187 atoms): 108 to 152 s each on 16 vCPUs (AMD EPYC, Intel Xeon).", "RPBE single point on a slab in our DFT code, with a search for lower electronic states, 2 runs (187 atoms): 101 to 154 s each on 16 vCPUs (AMD EPYC, Intel Xeon).", "rev-vdW-DF2 force constants of an adsorbate by finite differences in our DFT code (191 atoms): 1,739 s on 16 vCPUs (Intel Xeon).", "r²SCAN+rVV10 single point on a slab in our DFT code, with a search for lower electronic states, 2 runs (191 atoms): 378 to 555 s each on 32 vCPUs (AMD EPYC).", "optB88-vdW single point on a slab in our DFT code, with a search for lower electronic states, 2 runs (191 atoms): 273 to 363 s each on 32 vCPUs (AMD EPYC).", "RPBE single point on a slab in our DFT code, with a search for lower electronic states, 2 runs (191 atoms): 347 to 473 s each on 32 vCPUs (AMD EPYC).", "rev-vdW-DF2 relaxation with a molecule's height held in our DFT code, with the learned potential PET-MAD choosing the steps, 2 runs (191 atoms): 369 to 904 s each on 16 vCPUs (AMD EPYC)."]}